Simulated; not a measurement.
{"formula": "Ru2ZnSi", "space_group": "Fm-3m", "property": "plasma frequency and Fermi velocity", "method": {"name": "r²SCAN", "program": "The DFT code and BoltzTraP2 26.3.1", "known_error": "In our tests on 28 metals, its plasma frequencies missed the measured ones by 13% in the median and were mostly too high, most of all in the magnets Fe and FeSn, at 1.7 and 2.6 times the measured."}, "notes": ["BoltzTraP2 interpolated the bands from 145 irreducible k-points. The sums over the Fermi surface are at 300 K, without spin–orbit coupling. The plasma frequency is Drude's, unscreened. All electrons are taken to have one mean free path λ, which isn't calculated. Correlations that make electrons heavier are left out."], "values": {"plasma_frequency_eV": 6.96, "rms_fermi_velocity_1e5_m_per_s": 5.35, "resistivity_times_mean_free_path_1e-16_ohm_m2": 6.22}, "structure": {"cell": {"a": 5.882}, "sites": [["Ru", "8c", 0.25, 0.25, 0.25], ["Zn", "4a", 0, 0, 0], ["Si", "4b", 0.5, 0.5, 0.5]], "relaxed_in": "r²SCAN", "starting_structure": "a calculated one from the Alexandria database"}, "ground_state": {"method": "r²SCAN", "program": "dft", "energy_above_hull_meV_per_atom": 39, "magnetic_order": "none"}, "notes_on_the_results": {"notes": ["On their own k-mesh, these sums have 0.82 states per eV and atom at the Fermi level."]}, "run_times": {"this_property": ["r²SCAN single point with band energies, 3 runs (4 atoms, 1,024 k-points): from 3 s (bands at 145 k-points) to 7 s (bands at 56 k-points) on 4 vCPUs, summing to 15 s.", "BoltzTraP2, band interpolation and Boltzmann transport, 2 runs (4 atoms, 6 bands): 13 s (56 irreducible k-points) and 13 s (145 irreducible k-points) on 4 vCPUs (AMD EPYC).", "Together these used 2.7 vCPU-minutes."]}}